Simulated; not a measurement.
{"formula": "RbCuCl3", "space_group": "C2/c", "property": "magnetic ordering temperature, exchange couplings and magnons", "method": {"name": "r²SCAN+U+rVV10 (U = 3 eV on Cu) fit to collinear orders' energies, with a classical Monte Carlo", "program": "The DFT code and UppASD 6.0.2", "known_error": "Our tests had too few crystals with such spins to give its error."}, "notes": ["These values belong to the calculated collinear order, which may well not be the real one, and another order would have others.", "The couplings are from the energies of collinear orders, with the relaxed crystal held. 18 runs were made, in cells of up to 40 atoms. The k-meshes have 12 to 24 points.", "Without a U, this fit gave KCuF₃ five times its measured temperature, so with spins on Cu its temperatures may be far too high.", "The model leaves out anisotropy, which can hold a collinear order against a small gain.", "The Curie–Weiss temperature is much rougher than an ordering temperature, and can have the wrong sign where couplings compete.", "A coupling's neighbours are the number of such pairs that an atom of its first site has, on average.", "With the same couplings, quantum spins S would have mean-field and Curie–Weiss temperatures (S + 1)/S times as large as these classical ones.", "With a U the couplings and magnons may still be too strong. Classical spins order too low, which can hide that in the temperature.", "An element's sites are numbered as they come in the structure.", "The remaining notes are on the crystal's structure and ground state.", "In our tests on five chlorides and bromides, the gap in r²SCAN with a U was up to 1.5 eV too narrow.", "r²SCAN+U+rVV10 can choose the wrong magnetic order, or give one to a crystal that really has none."], "caution": "Some of these results are doubtful; see the notes after them.", "values": {"neel_temperature_K": null, "mean_field_temperature_K": null, "curie_weiss_temperature_K": 0.2, "model_keeps_the_order": false, "magnon_bandwidth_meV": null, "mean_spins_with_what_they_induce_μB": {"Cu1": 1.0, "Cu2": 1.0}, "chief_couplings": [{"pair": "Cu1–Cu2", "distance_Å": 3.04, "neighbours": 2, "spins": "parallel", "J_meV": 3.6}, {"pair": "Cu1–Cu2", "distance_Å": 7.23, "neighbours": 2, "spins": "opposed", "J_meV": -0.1}, {"pair": "Cu1–Cu2", "distance_Å": 7.36, "neighbours": 2, "spins": "half opposed", "J_meV": -0.46}, {"pair": "Cu1–Cu2", "distance_Å": 7.43, "neighbours": 2, "spins": "half opposed", "J_meV": -1.33}, {"pair": "Cu1–Cu1", "distance_Å": 6.06, "neighbours": 2, "spins": "parallel", "J_meV": 0.17}, {"pair": "Cu1–Cu1", "distance_Å": 6.85, "neighbours": 2, "spins": "opposed", "J_meV": 0.02}, {"pair": "Cu1–Cu1", "distance_Å": 6.88, "neighbours": 2, "spins": "half opposed", "J_meV": -0.99}, {"pair": "Cu2–Cu2", "distance_Å": 6.08, "neighbours": 2, "spins": "parallel", "J_meV": -0.13}, {"pair": "Cu2–Cu2", "distance_Å": 6.85, "neighbours": 2, "spins": "opposed", "J_meV": -2.6}, {"pair": "Cu2–Cu2", "distance_Å": 6.88, "neighbours": 4, "spins": "half opposed", "J_meV": 0.08}]}, "measured": ["Measured on RbCuCl3 (γ, C2): Curie-Weiss temperature -9 K (in the basal plane)."], "structure": {"cell": {"a": 11.936, "b": 6.847, "c": 12.111, "beta": 90.8}, "sites": [["Rb", "8f", 0.1665, 0.4798, 0.3733], ["Cu", "4a", 0, 0, 0], ["Cu", "4e", 0, 0.9582, 0.25], ["Cl", "8f", 0.075, 0.2036, 0.1379], ["Cl", "8f", 0.0845, 0.2753, 0.6433], ["Cl", "8f", 0.1644, 0.0179, 0.9054]], "relaxed_in": "r²SCAN+U+rVV10 (U = 3 eV on Cu)", "starting_structure": "a calculated one from the Materials Project"}, "ground_state": {"method": "r²SCAN+U+rVV10", "program": "dft", "energy_above_hull_meV_per_atom": 0, "magnetic_order": "antiferromagnetic"}, "notes_on_the_results": {"notes": ["They are fitted to E = −Σ J e·e over pairs of unit vectors, so a positive J favours parallel spins. There are 11 couplings, out to 7.4 Å, which take in those of longer bonds. Of the couplings, 1 is too small to tell from none, and taken as none. The fit misses the energies by 0.01 meV per spin, where those energies span 11 meV per spin.", "All of one atom's couplings add up to: Cu1 +7.69, Cu2 +12.3 meV. In such a sum each counts as positive where it favours this order. In the model, parallel spins lie 5.0 meV per spin above this order, with the structure held.", "Cooled in UppASD, the model ends in a spiral or canted state, 0.74 meV per spin below this order. That gain is 12.8% of the cooled state's energy. In that state the Cu1–Cu2 pairs at 7.36 Å that are parallel in this order have a mean cosine of −0.69, and the Cu1–Cu2 pairs at 7.43 Å that are parallel in this order have a mean cosine of −0.69.", "In a classical Monte Carlo (UppASD) the cooled state orders at 24 K, against 45 K in mean field. Since that state isn't the collinear order that was calculated, neither of its temperatures is given as a value."]}, "run_times": {"this_property": ["r²SCAN+U+rVV10 single point, 18 runs (spin-polarised): from 10 s (20 atoms, 24 k-points) to 42 s (40 atoms, 12 k-points) on 16 vCPUs (AMD EPYC), summing to 7.4 min.", "UppASD, classical Heisenberg Monte Carlo temperature scan with the model's ground state (8 spins and 60 couplings per cell, supercells of some thousands of spins): 57 s on 16 vCPUs (Intel Xeon).", "Together these used 2.2 vCPU-hours."]}}